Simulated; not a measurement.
{"formula": "C7H13ClOPdS", "space_group": "P-1", "property": "band gap", "method": {"name": "HSE06, without phonons or spin–orbit coupling, but for the values that name the coupling", "program": "dft", "known_error": ""}, "notes": ["If this gap lies between the filled and the empty d levels of Pd, excitations within that shell can absorb light far below it.", "HSE06's band edges were sought on its k-mesh, at points where the ground state's bands lie at or near their edges, and where its own levels pointed to a narrower gap. So a place that symmetry doesn't fix is usually taken from those bands, and is only rough.", "Coordinates of k are in the reciprocal axes of the conventional cell."], "values": {"band_gap_eV": 3.36, "gap_type": "indirect", "valence_top_at": "zone-boundary point k = (0, 0, 0.5)", "conduction_bottom_at": "zone-boundary point k = (0, 0.5, 0)", "least_direct_gap_eV": 3.39, "least_direct_gap_at": "near k = (0.01, 0.33, −0.29)", "band_gap_with_spin_orbit_eV": 3.34}, "structure": {"cell": {"a": 4.901, "b": 8.87, "c": 11.18, "alpha": 69.5, "beta": 90.49, "gamma": 81.31}, "sites": [["Pd", "2i", 0.2582, 0.489, 0.117], ["H", "2i", 0.0084, 0.4732, 0.6524], ["H", "2i", 0.0966, 0.8301, 0.3967], ["H", "2i", 0.1206, -0.0066, 0.8157], ["H", "2i", 0.1371, 0.1268, 0.426], ["H", "2i", 0.1997, 0.1655, 0.8469], ["H", "2i", 0.2304, 0.8773, 0.0497], ["H", "2i", 0.1928, 0.1285, 0.2678], ["H", "2i", 0.2244, 0.2342, 0.6124], ["H", "2i", 0.2485, 0.5467, 0.4527], ["H", "2i", 0.2344, 0.6284, 0.781], ["H", "2i", 0.371, 0.9208, 0.1787], ["H", "2i", 0.3866, 0.7657, 0.8394], ["H", "2i", 0.4172, -0.0056, 0.3998], ["C", "2i", 0.0244, 0.2244, 0.6547], ["C", "2i", 0.0524, 0.1232, 0.7973], ["C", "2i", 0.1286, 0.6062, 0.3615], ["C", "2i", 0.2313, 0.8508, 0.1525], ["C", "2i", 0.2928, 0.1164, 0.3589], ["C", "2i", 0.4142, 0.6864, 0.7834], ["C", "2i", 0.4804, 0.2412, 0.343], ["O", "2i", 0.458, 0.7203, 0.5656], ["S", "2i", 0.3774, 0.6352, 0.2352], ["Cl", "2i", 0.1398, 0.315, 0.0106]], "relaxed_in": "r²SCAN+rVV10", "starting_structure": "a measured one from the Crystallography Open Database"}, "ground_state": {"method": "r²SCAN+rVV10", "program": "dft", "energy_above_hull_meV_per_atom": 133, "band_gap_eV": 2.19, "magnetic_order": "none"}, "notes_on_the_results": {"notes": ["The gap with spin–orbit coupling is HSE06's, less the 0.02 eV that the coupling takes from the gap in r²SCAN on this structure.", "The remaining notes are on the crystal's structure and ground state.", "Its volume ends 5% smaller than in the measured structure from which it began. The calculation leaves out thermal and zero-point expansion."]}, "run_times": {"this_property": ["HSE06 single point with band energies (48 atoms, 30 k-points, bands at 8 k-points): 29 s on 32 vCPUs (AMD EPYC).", "r²SCAN single point, 2 runs (48 atoms): 8 s (24 k-points) and 16 s (96 k-points) on 16 vCPUs (AMD EPYC).", "r²SCAN single point with band energies, 3 runs (48 atoms, 24 k-points): from 13 s (bands at 39 k-points) to 18 s (bands at 114 k-points) on 16 vCPUs, summing to 46 s.", "r²SCAN+SOC single point with band energies (48 atoms, 24 k-points, with a search for the band edges over many further k-points): 21 s on 16 vCPUs (AMD EPYC).", "Together these used 40 vCPU-minutes.", "Of these, the runs added for a study of the band edges with spin–orbit coupling (methods run: r²SCAN, r²SCAN+SOC) used 24 vCPU-minutes.", "A calculation may also rest on runs that weren't added for it."]}}